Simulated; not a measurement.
{"formula": "LiMnSb", "space_group": "P4/nmm", "property": "electric field gradients and quadrupole couplings", "method": {"name": "r²SCAN", "program": "dft", "known_error": "In our tests on 74 crystals, none a known magnet or with a U, 83 quadrupole couplings lay typically 10% from the measured ones, but small ones can be far off, and in four salts with nearly degenerate d orbitals Fe's Mössbauer splittings were mostly 1.6 to 3 times too large."}, "notes": ["The gradients are for atoms at rest. Vzz is the tensor's principal value of largest size. A coupling is the size of eQVzz/h, for the isotope's tabulated quadrupole moment Q (Stone, IAEA, INDC(NDS)-0833, 2021).", "Spin–orbit coupling is left out, which can move the gradients at and beside Sb. In our tests it moved some heavy elements' by next to nothing, and Bi's in Bi₂Se₃ by over half.", "The gradients are those of the magnetic state, whose order, uneven filling of the orbitals or slight distortion can give a site a gradient or an asymmetry that the structure's symmetry forbids. Where it makes a site's atoms differ, the largest is given. An NQR line leaves out the hyperfine field of that order, which would split it.", "The remaining notes are on the crystal's structure and ground state.", "r²SCAN can choose the wrong magnetic order, or give one to a crystal that really has none."], "caution": "The crystal's structure or ground state is in some doubt; see the notes after the results.", "structure": {"origin_choice": 2, "cell": {"a": 4.522, "c": 6.615}, "sites": [["Li", "2a", 0.75, 0.25, 0], ["Mn", "2b", 0.75, 0.25, 0.5], ["Sb", "2c", 0.25, 0.25, 0.2597]], "relaxed_in": "r²SCAN", "starting_structure": "a calculated one from the Materials Project"}, "values": {"sites": {"Li": {"Vzz_1e21_V_per_m2": -0.02, "asymmetry": 0.0, "isotope": "7Li", "quadrupole_coupling_size_MHz": 0.019, "highest_NQR_line_MHz": 0.009}, "Mn": {"Vzz_1e21_V_per_m2": 1.14, "asymmetry": 0.0, "isotope": "55Mn", "quadrupole_coupling_size_MHz": 9.13, "highest_NQR_line_MHz": 2.74}, "Sb": {"Vzz_1e21_V_per_m2": -1.99, "asymmetry": 0.0, "Vzz_axis": "along c", "isotope": "121Sb", "quadrupole_coupling_size_MHz": 26.2, "highest_NQR_line_MHz": 7.85}}}, "ground_state": {"method": "r²SCAN", "program": "dft", "energy_above_hull_meV_per_atom": 20, "magnetic_order": "antiferromagnetic"}, "notes_on_the_results": {"notes": ["By Löwdin's projections, Sb's p orbital along the axis of Vzz holds 1.57 electrons, and the two across it 1.54 each on average. These counts move charge from anions to cations, so they compare only between sites with like neighbours, and to about 0.03 electron. In our tests an imbalance of under 0.2 electron followed the gradient poorly.", "The remaining notes are on the crystal's structure and ground state.", "The crystal lies 20 meV per atom above another structure of this formula, one from our own calculations in space group P4/nmm too but with its atoms arranged differently.", "Without a U, the gap in r²SCAN of a compound with moments on an open d shell can be several times too narrow."]}, "run_times": {"this_property": ["r²SCAN single point with electric field gradients (12 atoms, 128 k-points, spin-polarised): 19 s on 4 vCPUs (AMD EPYC).", "r²SCAN single point (12 atoms, 128 k-points, spin-polarised): 26 s on 4 vCPUs (AMD EPYC).", "Together these used 3.0 vCPU-minutes."]}}